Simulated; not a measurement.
{"formula": "Sr2CaNi9", "space_group": "R-3m", "property": "Bader charges", "method": {"name": "r²SCAN, with Bader's analysis of the density", "program": "our DFT code", "known_error": "In our tests on over 100 crystals, our DFT code's and VASP's mean charges of an element differed by 0.01 e in the median, and by about 0.3 e at most, in perchlorates, where our DFT code's match a calculation with all the electrons."}, "notes": ["Sites are numbered by element in the order of the structure's list, and are given only where an element's atoms differ by 0.05 e or more.", "A Bader charge is not an oxidation state: in a salt it's usually smaller, and in an alloy it also counts how the atoms share the space.", "Our own script averages the atoms' charges, and gives any maximum of the density on a bond between two like atoms of a non-metal or metalloid to those atoms.", "Electrons between the atoms, as in an electride, count as an atom's unless the density has a maximum there.", "The remaining notes are on the crystal's structure and ground state.", "r²SCAN can give a metal moments that are too large, or that the real one lacks, and can choose the wrong order."], "caution": "The crystal's structure or ground state is in some doubt; see the notes after the results.", "structure": {"cell": {"a": 5.028, "c": 24.648}, "sites": [["Sr", "6c", 0, 0, 0.1394], ["Ca", "3a", 0, 0, 0], ["Ni", "3b", 0, 0, 0.5], ["Ni", "6c", 0, 0, 0.3317], ["Ni", "18h", 0.164, 0.836, 0.4107]], "relaxed_in": "r²SCAN", "starting_structure": "a calculated one from the Alexandria database"}, "values": {"mean_charges_e": {"Sr": 1.18, "Ca": 1.36, "Ni": -0.41}, "charges_of_unlike_sites_e": {"Ni1": -0.59, "Ni2": -0.25, "Ni3": -0.44}, "mean_basin_volumes_Å3": {"Sr": 16.4, "Ca": 12.5, "Ni": 15.0}}, "ground_state": {"method": "r²SCAN", "program": "our DFT code", "energy_above_hull_meV_per_atom": 62, "magnetic_order": "ferromagnetic", "kind_of_order_is_decided_in_this_method": false}, "notes_on_the_results": {"notes": ["The remaining notes are on the crystal's structure and ground state.", "The magnetic order is undecided, since the lowest states are too close to rank with confidence."]}, "run_times": {"this_property": ["Our DFT code, r²SCAN single point with Bader charges (12 atoms, 512 k-points, spin-polarised): 32 s on 16 vCPUs (AMD EPYC)."]}}